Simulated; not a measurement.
{"formula": "AgTcO4", "space_group": "I4_1/a", "property": "elastic stiffness", "method": {"name": "r²SCAN, from the stresses under strains of about 1% with the atoms relaxed, at 0 K", "program": "dft", "known_error": "In our tests of r²SCAN on semiconductors and insulators without moments, the bulk modulus was typically 6% from the measured one (167 crystals), and the shear modulus 4%, mostly too high (57)."}, "notes": ["The constants are the independent ones, in Voigt's notation, with x along a and y in the plane of a and b.", "The first three moduli are a polycrystal's, as Hill's means of Reuss's and Voigt's bounds, and they give the sound speeds and the Debye temperature. The hydrostatic bulk modulus is a single crystal's, in the limit of zero pressure. The minimum conductivity is Cahill's estimate of what vibrations alone would carry in the same solid fully disordered, at high temperature, and isn't the crystal's.", "An elastically stable crystal can still have unstable vibrations.", "The remaining notes are on the crystal's structure and ground state.", "r²SCAN puts Cu's and Ag's filled d levels too high, so such a compound's gap is typically 0.8 to 1.5 eV too narrow, and can close."], "values": {"bulk_modulus_GPa": 49.9, "shear_modulus_GPa": 13.5, "young_modulus_GPa": 37.2, "poisson_ratio": 0.38, "elastically_stable": true, "elastic_constants_GPa": {"C11": 70.6, "C12": 32.7, "C13": 44.0, "C33": 67.5, "C44": 12.8, "C66": 14.1, "C16": 0.9}, "density_g_per_cm3": 5.52, "hydrostatic_bulk_modulus_GPa": 49.7, "bulk_modulus_bounds_GPa": [49.7, 50.0], "shear_modulus_bounds_GPa": [13.2, 13.8], "universal_anisotropy_index": 0.22, "bulk_over_shear_modulus": 3.69, "young_moduli_along_x_y_z_GPa": [41.5, 41.5, 30.0], "linear_compressibilities_along_x_y_z_per_TPa": [7.58, 7.58, 4.93], "longitudinal_sound_speed_km_per_s": 3.51, "transverse_sound_speed_km_per_s": 1.57, "mean_sound_speed_km_per_s": 1.77, "debye_temperature_K": 221, "minimum_lattice_thermal_conductivity_W_per_m_K": 0.65}, "structure": {"origin_choice": 2, "cell": {"a": 5.292, "c": 11.596}, "sites": [["Ag", "4a", 0, 0.25, 0.125], ["Tc", "4b", 0, 0.25, 0.625], ["O", "16f", 0.1358, 0.0168, 0.7085]], "relaxed_in": "r²SCAN", "starting_structure": "a measured one from the Crystallography Open Database"}, "ground_state": {"method": "r²SCAN", "program": "dft", "energy_above_hull_meV_per_atom": 0, "magnetic_order": "none"}, "run_times": {"this_property": ["r²SCAN relaxation in a fixed cell for the elastic constants, 4 runs (12 atoms, 128 k-points): from 9 s (1 step) to 95 s (5 steps) on 4 vCPUs (Intel Xeon), summing to 2.6 min.", "r²SCAN relaxation in a fixed cell for the elastic constants (12 atoms, 128 k-points, 5 steps): 12 s on 16 vCPUs (AMD EPYC).", "Together these used 14 vCPU-minutes."]}}